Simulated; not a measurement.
{"material": "A free film of α (corundum, R-3c) Al2O3 with (0001) faces, 7 layers of cations thick, in a 2×2 cell, at its crystal's own lattice, bare, doped with 1 × (1 In for Al) in the cell", "series": ["A free film of α (corundum, R-3c) Al2O3 with (0001) faces, 7 layers of cations thick, in a 2×2 cell, at its crystal's own lattice, bare, doped with 1 × (a dopant's neutral group) in the cell. What changes is the dopant."], "method": "Plane-wave PAW DFT in VASP 6.6.1, with static nuclei and a 600 eV cutoff, on a neutral periodic film of Al55InO84 with 14 Å of vacuum and a dipole correction. It was cut from the crystal's r²SCAN+rVV10 structure (indexed on a cell of 4.750, 4.750 and 12.963 Å at 90.0°, 90.0° and 120.0°), with a face of 9.499 × 9.499 Å at 60.0°. Energies are on a 1×2 k-mesh that is shifted off Γ. Levels are on a 2×2 one with Γ, which can miss a band's edge, and so are HSE06's energies, as differences from r²SCAN+rVV10's. One-shot HSE06 is HSE06's energy and levels on r²SCAN+rVV10's orbitals, without self-consistency. There is no vibrational energy, substrate or electrode. The cell has 56 cation sites, 8 in each layer, so the dopants aren't dilute. At each depth the learned potential PET-MAD, with an electrostatic term of ours, searched their sites and surroundings, from the undoped film's r²SCAN+rVV10 structure. The dopants stay in the named layers of cations, or for an anion beside them, and anything that only balances their charge may lie about a layer further. The middle is only 3 layers under a face's, so it isn't the bulk. r²SCAN+rVV10 relaxed the lowest few, with every atom free and steps from PET-MAD, and the other functionals' values are single points on the lowest that keeps the phase, or failing that the lowest. For the solution energy the undoped film takes up 1 cation of bixbyite In2O3 and gives off 1 cation of corundum. By our own mark, a doped film keeps its phase if the bonds of the half of its cations that lie furthest from the dopants are, as vectors, within 0.16 Å of the undoped film's on average.", "known_errors": ["r²SCAN+rVV10's segregation energies, against 4 estimated from annealed surfaces (Y in ZrO2 and Al2O3, Ca in MgO and Mg in Al2O3): 143% off on average (our mark is 50%), and 3 are too large in size; 4 of 4 have the right sign. This missed our marks. Their trends across dopants, and the solution energies, are unchecked.", "The crystals' ionisation energies in HSE06, one-shot or self-consistent, against 9 from photoemission on oxides and GaN: 7% off on average (our mark is 10%), and 3 are too large in size; the changes between them are 71% off (mark 50%), and 24 of 27 go the right way. This missed our marks.", "A search with twice the effort, from another seed, found a lower form, by over 0.05 eV a cell, in 3 of 35 of the dopants' depths that keep their phase. The largest gain was 1.05 eV a cell, or 70% of their mean solution energy.", "In PBEsol, Quantum ESPRESSO's energies for each area differ from VASP's by 1.1% on average, in 82 of our bare films.", "On average over the 27 of our bare Al2O3 films that had both, one-shot HSE06 differs from self-consistent HSE06 by 0.2% in the energy for each area, +0.06 eV (+0.8%) in the ionisation energy and -0.01 eV (-0.2%) in the gap.", "A dopant's own empty level may be further off. One-shot gaps are wider than self-consistent ones by 10% in TiO2, 32% in CeO2, and within 5% of them in our other compounds that had both.", "A doped film often has several nearly tied forms, and which is lowest can change the vacuum's step by 1 eV, or as much as its whole size."], "thickness_at_the_crystal's_density_nm": 1.51, "segregation_energy_eV_per_In": {"about": "The film's energy with the dopants there, over that with them in its middle.", "in the top layer": {"r²SCAN+rVV10": -0.668, "r²SCAN": -0.703, "PBEsol": -0.761, "LDA": -0.675, "one-shot HSE06": -0.679, "methods_agree_on_the_sign": "yes"}, "in the second layer": {"r²SCAN+rVV10": -0.183, "r²SCAN": -0.201, "PBEsol": -0.126, "LDA": -0.112, "one-shot HSE06": -0.167, "methods_agree_on_the_sign": "yes"}}, "about_the_edges": "Against the vacuum beside each face. The film's own edges are its last filled and first empty levels, wherever in the film they lie.", "the_undoped_film's_own_edges_eV": {"r²SCAN+rVV10": {"top": {"ionisation_energy": 6.64, "electron_affinity": 1.24}, "bottom": {"ionisation_energy": 6.65, "electron_affinity": 1.25}, "gap": 5.4}, "one-shot HSE06": {"top": {"ionisation_energy": 7.47, "electron_affinity": 1.19}, "bottom": {"ionisation_energy": 7.48, "electron_affinity": 1.2}, "gap": 6.28}}, "about_the_sites": "Coordinations are Hoppe's effective ones, with their weighted bond lengths, and charges are Bader's.", "with_the_dopants": {"in the top layer": {"search": "PET-MAD relaxed 176 starts, of which 0 left the phase, and r²SCAN+rVV10 relaxed 1. Of PET-MAD's starts, 2 came from the forms that like dopants or hosts take.", "r²SCAN+rVV10_change_in_the_bonds_far_from_them_A": 0.0, "that_change_in_each_layer_from_the_top_A": [0.07, 0.03, 0.01, 0.0, 0.0, 0.0, 0.0], "solution_energy_eV_per_In": {"r²SCAN+rVV10": 0.757, "r²SCAN": 0.79, "PBEsol": 0.677, "LDA": 0.545, "one-shot HSE06": 0.765, "methods_agree_on_the_sign": "yes"}, "change_from_the_undoped_film_in_the_top's_vacuum_over_the_bottom's_eV": {"r²SCAN+rVV10": -0.5, "r²SCAN": -0.51, "PBEsol": -0.45, "LDA": -0.44}, "the_film's_own_edges_eV": {"r²SCAN+rVV10": {"top": {"ionisation_energy": 5.96, "electron_affinity": 2.84}, "bottom": {"ionisation_energy": 6.47, "electron_affinity": 3.35}, "gap": 3.12}, "one-shot HSE06": {"top": {"ionisation_energy": 6.8, "electron_affinity": 2.55}, "bottom": {"ionisation_energy": 7.31, "electron_affinity": 3.07}, "gap": 4.25}}, "r²SCAN+rVV10_sites": [{"what": "In", "depth_under_the_top_layer_A": -0.92, "coordination": 3.0, "bond_A": 1.942, "bader_charge_e": 1.84}]}, "in the second layer": {"search": "PET-MAD relaxed 176 starts, of which 0 left the phase, and r²SCAN+rVV10 relaxed 1. Of PET-MAD's starts, 2 came from the forms that like dopants or hosts take.", "r²SCAN+rVV10_change_in_the_bonds_far_from_them_A": 0.0, "that_change_in_each_layer_from_the_top_A": [0.08, 0.06, 0.02, 0.01, 0.0, 0.0, 0.0], "solution_energy_eV_per_In": {"r²SCAN+rVV10": 1.242, "r²SCAN": 1.292, "PBEsol": 1.312, "LDA": 1.108, "one-shot HSE06": 1.278, "methods_agree_on_the_sign": "yes"}, "change_from_the_undoped_film_in_the_top's_vacuum_over_the_bottom's_eV": {"r²SCAN+rVV10": -0.11, "r²SCAN": -0.11, "PBEsol": -0.11, "LDA": -0.1}, "the_film's_own_edges_eV": {"r²SCAN+rVV10": {"top": {"ionisation_energy": 6.43, "electron_affinity": 1.37}, "bottom": {"ionisation_energy": 6.55, "electron_affinity": 1.49}, "gap": 5.06}, "one-shot HSE06": {"top": {"ionisation_energy": 7.25, "electron_affinity": 1.3}, "bottom": {"ionisation_energy": 7.37, "electron_affinity": 1.42}, "gap": 5.96}}, "r²SCAN+rVV10_sites": [{"what": "In", "depth_under_the_top_layer_A": 0.79, "coordination": 6.0, "bond_A": 2.094, "bader_charge_e": 1.97}]}, "in the middle": {"search": "PET-MAD relaxed 176 starts, of which 0 left the phase, and r²SCAN+rVV10 relaxed 1. Of PET-MAD's starts, 2 came from the forms that like dopants or hosts take.", "r²SCAN+rVV10_change_in_the_bonds_far_from_them_A": 0.01, "that_change_in_each_layer_from_the_top_A": [0.01, 0.01, 0.03, 0.07, 0.04, 0.02, 0.01], "solution_energy_eV_per_In": {"r²SCAN+rVV10": 1.425, "r²SCAN": 1.493, "PBEsol": 1.438, "LDA": 1.22, "one-shot HSE06": 1.444, "methods_agree_on_the_sign": "yes"}, "change_from_the_undoped_film_in_the_top's_vacuum_over_the_bottom's_eV": {"r²SCAN+rVV10": -0.21, "r²SCAN": -0.21, "PBEsol": -0.19, "LDA": -0.19}, "the_film's_own_edges_eV": {"r²SCAN+rVV10": {"top": {"ionisation_energy": 6.43, "electron_affinity": 1.23}, "bottom": {"ionisation_energy": 6.65, "electron_affinity": 1.45}, "gap": 5.2}, "one-shot HSE06": {"top": {"ionisation_energy": 7.26, "electron_affinity": 1.18}, "bottom": {"ionisation_energy": 7.48, "electron_affinity": 1.4}, "gap": 6.08}}, "r²SCAN+rVV10_sites": [{"what": "In", "depth_under_the_top_layer_A": 6.84, "coordination": 5.7, "bond_A": 2.072, "bader_charge_e": 1.97}]}}, "r²SCAN+rVV10_structure_with_the_dopants_in_the_top_layer": {"cell_A": [[9.499, 0.0, 0.0], [4.75, 8.227, 0.0], [0.0, 0.0, 27.7]], "fractional_positions": {"In": "0.3331 0.8330 0.7474", "Al": "0.8332 0.3332 0.7305; 0.8333 0.8328 0.7305; 0.3329 0.3331 0.7305; 0.5008 0.0011 0.6940; 0.9974 0.0007 0.6940; 0.5012 0.4973 0.6940; 0.9998 0.4997 0.6934; 0.1653 0.1676 0.6848; 0.6678 0.6662 0.6848; 0.1663 0.6652 0.6847; 0.6665 0.1663 0.6842; 0.3331 0.8330 0.6182; 0.3330 0.3329 0.6162; 0.8333 0.8329 0.6162; 0.8330 0.3332 0.6162; 0.0000 0.9999 0.6005; 0.5000 0.9993 0.6005; 0.4994 0.4998 0.6005; 0.9998 0.4997 0.6001; 0.1667 0.6665 0.5398; 0.6661 0.6666 0.5398; 0.1666 0.1660 0.5398; 0.6665 0.1663 0.5396; 0.3332 0.8330 0.5225; 0.3332 0.3329 0.5217; 0.8331 0.3330 0.5217; 0.8332 0.8331 0.5217; 0.4998 0.5000 0.4618; 0.4996 0.9996 0.4618; 0.0001 0.9994 0.4618; 0.9998 0.4997 0.4618; 0.1666 0.6663 0.4440; 0.1665 0.1663 0.4440; 0.6664 0.6664 0.4440; 0.6665 0.1663 0.4439; 0.3332 0.8330 0.3831; 0.3332 0.3330 0.3831; 0.8331 0.3331 0.3831; 0.8332 0.8330 0.3831; 0.4998 0.4997 0.3671; 0.9999 0.9997 0.3671; 0.4999 0.9996 0.3671; 0.9999 0.4997 0.3671; 0.6665 0.1664 0.2990; 0.6665 0.6664 0.2990; 0.1665 0.6664 0.2990; 0.1665 0.1664 0.2990; 0.3332 0.8330 0.2894; 0.8332 0.3330 0.2894; 0.8332 0.8330 0.2894; 0.3332 0.3331 0.2894; 0.4999 0.4997 0.2526; 0.4999 0.9997 0.2526; 0.9999 0.9997 0.2526; 0.9999 0.4997 0.2526", "O": "0.1392 0.0318 0.7279; 0.5319 0.8281 0.7279; 0.3282 0.6391 0.7279; 0.0134 0.8284 0.7265; 0.3285 0.1574 0.7265; 0.6575 0.5132 0.7265; 0.8318 0.6569 0.7254; 0.0106 0.3317 0.7254; 0.1570 0.5105 0.7254; 0.8250 0.1608 0.7252; 0.6609 0.0134 0.7252; 0.5135 0.3249 0.7252; 0.3448 0.9992 0.6495; 0.1553 0.8446 0.6495; 0.4993 0.6552 0.6495; 0.4992 0.1554 0.6481; 0.8447 0.9991 0.6481; 0.6556 0.3445 0.6481; 0.9999 0.6555 0.6480; 0.1556 0.3438 0.6480; 0.8439 0.4998 0.6480; 0.9990 0.1558 0.6480; 0.6560 0.8443 0.6480; 0.3444 0.4989 0.6480; 0.4861 0.8332 0.5703; 0.3334 0.6798 0.5703; 0.1800 0.9859 0.5703; 0.3339 0.1790 0.5697; 0.9864 0.8338 0.5697; 0.6791 0.4862 0.5697; 0.6796 0.9860 0.5696; 0.8338 0.1794 0.5696; 0.4861 0.3336 0.5696; 0.9859 0.3339 0.5695; 0.8340 0.6794 0.5695; 0.1795 0.4857 0.5695; 0.1667 0.8193 0.4920; 0.3195 0.0131 0.4920; 0.5133 0.6666 0.4920; 0.3196 0.5135 0.4919; 0.6663 0.8194 0.4919; 0.0137 0.1661 0.4918; 0.1665 0.3192 0.4918; 0.0136 0.6664 0.4918; 0.8194 0.5135 0.4918; 0.6665 0.3193 0.4917; 0.8195 0.0134 0.4917; 0.5135 0.1663 0.4917; 0.6534 0.4991 0.4139; 0.1535 0.9989 0.4139; 0.9993 0.8467 0.4139; 0.4991 0.8467 0.4139; 0.3469 0.1532 0.4139; 0.3469 0.6534 0.4139; 0.1535 0.4990 0.4139; 0.9992 0.3467 0.4139; 0.8469 0.6533 0.4139; 0.6535 0.9989 0.4139; 0.4991 0.3468 0.4139; 0.8470 0.1533 0.4139; 0.8335 0.9884 0.3353; 0.6775 0.3333 0.3353; 0.4886 0.1773 0.3353; 0.8334 0.4884 0.3353; 0.9886 0.6774 0.3353; 0.1775 0.3333 0.3353; 0.3335 0.9884 0.3353; 0.4886 0.6773 0.3353; 0.1775 0.8333 0.3353; 0.3334 0.4885 0.3353; 0.9886 0.1773 0.3353; 0.6775 0.8333 0.3353; 0.8205 0.1742 0.2578; 0.3205 0.1742 0.2578; 0.5047 0.3203 0.2578; 0.3205 0.6742 0.2578; 0.8205 0.6742 0.2578; 0.0047 0.8204 0.2578; 0.6744 0.5045 0.2578; 0.6744 0.0046 0.2578; 0.1744 0.0046 0.2578; 0.5047 0.8203 0.2578; 0.0047 0.3204 0.2578; 0.1744 0.5045 0.2578"}}, "run_times": ["a crystal's r²SCAN+rVV10 relaxation in VASP, with steps from PET-MAD (10 atoms): 409 s on 8 vCPUs (AMD EPYC).", "a search of the faces with the learned potential PET-MAD, 4 runs (35 to 140 atoms): 100 to 651 s each on 16 vCPUs (AMD EPYC, Intel Xeon).", "a film's r²SCAN+rVV10 relaxation in VASP, with steps from PET-MAD (35 atoms): 553 s on 16 vCPUs (Intel Xeon).", "a film's r²SCAN+rVV10 relaxation in VASP, with steps from PET-MAD, 5 runs (140 atoms): 1,294 to 2,563 s each on 32 vCPUs (AMD EPYC, Intel Xeon).", "a search of the dopants' sites with the learned potential PET-MAD, 6 runs (140 atoms): 172 to 266 s each on 32 vCPUs (AMD EPYC, Intel Xeon).", "a search of the dopants' sites with the learned potential PET-MAD, 3 runs (140 atoms): 58 to 91 s each on 8 vCPUs (AMD EPYC, Intel Xeon).", "a film's single points in VASP, in r²SCAN+rVV10, r²SCAN, PBEsol and the LDA, with Bader's charges by critic2, 4 runs (140 atoms): 1,893 to 3,374 s each on 32 vCPUs (AMD EPYC, Intel Xeon).", "a film's one-shot HSE06 single point in VASP, after one in r²SCAN+rVV10, 4 runs (140 atoms): 2,327 to 4,463 s each on 32 vCPUs (AMD EPYC, Intel Xeon).", "a crystal's single points in VASP, in r²SCAN+rVV10, r²SCAN, PBEsol and the LDA, with Bader's charges by critic2 (40 atoms): 531 s on 16 vCPUs (AMD EPYC).", "a crystal's one-shot HSE06 single point in VASP, after one in r²SCAN+rVV10 (40 atoms): 470 s on 32 vCPUs (AMD EPYC).", "a crystal's r²SCAN+rVV10 relaxation in VASP, with steps from PET-MAD (40 atoms): 2,114 s on 32 vCPUs (Intel Xeon).", "a crystal's single points in VASP, in r²SCAN+rVV10, r²SCAN, PBEsol and the LDA, with Bader's charges by critic2 (40 atoms): 1,266 s on 32 vCPUs (AMD EPYC).", "a crystal's one-shot HSE06 single point in VASP, after one in r²SCAN+rVV10 (40 atoms): 1,296 s on 16 vCPUs (AMD EPYC).", "a crystal's single points in VASP, in r²SCAN+rVV10, r²SCAN, PBEsol and the LDA, with Bader's charges by critic2 (10 atoms): 185 s on 8 vCPUs (AMD EPYC).", "a crystal's one-shot HSE06 single point in VASP, after one in r²SCAN+rVV10 (10 atoms): 212 s on 8 vCPUs (AMD EPYC)."]}